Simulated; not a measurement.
{"formula": "Mg2MnTaO6", "space_group": "P2_1/m", "property": "refractive index and optical absorption", "method": {"name": "r²SCAN+U by independent particles, moved to HSE06's gap, without excitons, local fields, phonons or spin–orbit coupling", "program": "dft", "known_error": "We have no test on magnets, and in our tests on 54 other crystals with direct gaps over 1.2 eV, it missed the refractive index measured below the gap by 3% on average."}, "notes": ["The onsets share the error of HSE06's gap. In our tests on 44 magnetic insulators of 3d metals, HSE06 missed the measured gap, mostly an edge of absorption, by 0.7 eV on average, and was usually too wide.", "The remaining notes are on the crystal's structure and ground state.", "In our tests on oxides, the gap in r²SCAN with a U missed measured ones by 0.5 eV on average, and was about as often too wide as too narrow.", "r²SCAN+U can choose the wrong magnetic order, or give one to a crystal that really has none."], "caution": "Some of these results are doubtful; see the notes after them.", "structure": {"cell": {"a": 5.17, "b": 7.435, "c": 5.439, "beta": 94.69}, "sites": [["Mg", "2e", 0.0004, 0.25, 0.5641], ["Mg", "2e", 0.5192, 0.25, 0.0519], ["Mn", "2a", 0, 0, 0], ["Ta", "2d", 0.5, 0, 0.5], ["O", "2e", 0.1286, 0.25, 0.9337], ["O", "2e", 0.362, 0.25, 0.4446], ["O", "4f", 0.1967, 0.5707, 0.666], ["O", "4f", 0.3229, 0.564, 0.176]], "relaxed_in": "r²SCAN+U (U = 1.7 eV on Mn)", "starting_structure": "a calculated one from the Alexandria database"}, "values": {"refractive_index_at_long_wavelengths": 2.09, "electronic_permittivity": 4.37, "refractive_index_at_589_nm": 2.17, "refractive_index_at_589_nm_by_polarisation": {"at 7° from c": 2.1, "nearly perpendicular to the bc plane": 2.18, "along b": 2.23}, "birefringence_at_long_wavelengths": 0.084, "birefringence_at_589_nm": 0.131, "abbe_number": null, "onset_of_direct_absorption_at_1_per_μm_eV": 2.82, "onset_above_band_gap_eV": 0.47, "onset_of_direct_absorption_at_10_per_μm_eV": 3.85, "direct_absorption_at_589_nm_per_μm": 0, "efficiency_of_an_ideal_solar_cell_0.5_μm_thick_by_direct_absorption_percent": 5.7}, "ground_state": {"method": "r²SCAN+U", "program": "dft", "energy_above_hull_meV_per_atom": 103, "magnetic_order": "antiferromagnetic"}, "notes_on_the_results": {"notes": ["Every transition is moved up by 1.38 eV, which makes the least direct gap 2.36 eV, as in HSE06. That is also its band gap, to within 0.02 eV.", "The transition across r²SCAN+U's least direct gap is forbidden or nearly so: its Kane energy 2|p|²/m is under 0.01 eV. No transition at that point up to 3.0 eV higher has a mean Kane energy of 1 eV.", "Direct absorption that is under 1 per μm, but can still matter in a thick piece, begins at the least direct gap of 2.36 eV.", "Some polarisation reaches 1 per μm at 2.78 eV, and at 3.93 eV all of them do, a spread of 1.14 eV. The first polarisation lies at 8° from a and the last at 7° from a, 1° apart.", "Up to 9 eV, the mean ε₂, smoothed by 0.1 eV, has peaks of 0.64 at 3.3 eV and 5.7 at 6.9 eV.", "The mean index rises by 0.0757 from 656 to 486 nm, for an Abbe number of 15.4, which doesn't count, since the crystal absorbs at or near those wavelengths.", "Sunlight (AM1.5G) offers 8.2 mA/cm² above the band gap of 2.35 eV, of which a film 500 nm thick on a mirror, with no reflection at its front, absorbs 3.1. With only the radiative loss of a perfect absorber with that gap, a film's efficiency would be 5.7%. That is as uncertain as the absorption near the edge.", "The shift exceeds the gap that it corrects, so the strength of the absorption near the edge is uncertain. Where that absorption is strong, the index is uncertain too, even at long wavelengths. In a magnet one shift for all transitions is crude, and those within an ion's own shell, which colour many such crystals, are missing."]}, "run_times": {"this_property": ["HSE06 single point with band energies (40 atoms, 16 k-points, bands at 4 k-points, spin-polarised): 2.9 min on 16 vCPUs (Intel Xeon).", "r²SCAN+U single point with independent-particle optics (40 atoms, 96 k-points, 48-point k-mesh for the optics, 308 bands, k·p interpolation between the k-points, spin-polarised): 5.2 min on 16 vCPUs (Intel Xeon).", "r²SCAN+U single point with independent-particle optics (40 atoms, 96 k-points, 1 k-point for the optics, 89 empty bands, spin-polarised): 62 s on 16 vCPUs (Intel Xeon).", "Together these used 2.4 vCPU-hours."]}}